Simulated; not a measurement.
{"formula": "Ca3Pt6Si2", "space_group": "Im-3m", "property": "plasma frequency and Fermi velocity", "method": {"name": "r²SCAN", "program": "The DFT code and BoltzTraP2 26.3.1", "known_error": "In our tests on 28 metals, its plasma frequencies missed the measured ones by 13% in the median and were mostly too high, most of all in the magnets Fe and FeSn, at 1.7 and 2.6 times the measured."}, "notes": ["BoltzTraP2 interpolated the bands from 85 irreducible k-points. The sums over the Fermi surface are at 300 K, without spin–orbit coupling. The plasma frequency is Drude's, unscreened. All electrons are taken to have one mean free path λ, which isn't calculated. Correlations that make electrons heavier are left out.", "These are the figures of the magnetic order that is given, and can change much with that order."], "caution": "The crystal's structure or ground state is in some doubt; see the notes after the results.", "structure": {"cell": {"a": 9.382}, "sites": [["Ca", "12e", 0.2965, 0, 0], ["Pt", "24h", 0, 0.3133, 0.3133], ["Si", "8c", 0.25, 0.25, 0.25]], "relaxed_in": "r²SCAN", "starting_structure": "a calculated one from the Alexandria database"}, "values": {"plasma_frequency_eV": 2.81, "rms_fermi_velocity_1e5_m_per_s": 4.38, "resistivity_times_mean_free_path_1e-16_ohm_m2": 29.5}, "ground_state": {"method": "r²SCAN", "program": "dft", "energy_above_hull_meV_per_atom": 71, "magnetic_order": "antiferromagnetic"}, "notes_on_the_results": {"notes": ["On their own k-mesh, these sums have 0.30 states per eV and atom at the Fermi level.", "The remaining notes are on the crystal's structure and ground state.", "Each spin is spread over several atoms or lies between them. The spin density's absolute value adds up to 0.44 μB per formula unit, and the moments within atomic spheres, without their signs, to 0.08. The state that counts as parallel spins has a net moment of 0.44 μB per formula unit. DFT often gives a metal weak moments that the real one lacks, so this one's may not be real.", "A further run with spin–orbit coupling ended with markedly other moments than the ground state's, which may or may not be the coupling's doing."]}, "run_times": {"this_property": ["r²SCAN single point with band energies, 2 runs (44 atoms, 108 k-points, spin-polarised): 2.4 min (bands at 10 k-points) and 3.0 min (bands at 19 k-points) on 4 vCPUs (Intel Xeon).", "r²SCAN single point with band energies, 8 runs (44 atoms, 108 k-points, spin-polarised): from 1.9 min (bands at 40 k-points) to 17 min (bands at 160 k-points) on 16 vCPUs (Intel Xeon), summing to 72 min.", "BoltzTraP2, band interpolation and Boltzmann transport, 4 runs (44 atoms, 22 bands): from 4 s (10 irreducible k-points) to 7 s (40 irreducible k-points) on 4 vCPUs, summing to 21 s.", "Together these used 20 vCPU-hours."]}}